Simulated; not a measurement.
{"formula": "AgZnPO4", "space_group": "P2_1/c", "property": "Seebeck coefficient against doping and temperature", "of": {"carriers": "electrons"}, "method": {"name": "Boltzmann equation at a constant relaxation time, on r²SCAN's bands with spin–orbit coupling", "program": "The DFT code and BoltzTraP2 26.3.1", "known_error": "In our only tests with gaps over 1 eV in r²SCAN, on three oxides and TiCoSb, whose gaps reach 2.2 eV, it fell short of all 14 measured coefficients, typically by a third. Our checks add no k-points between the lines that a note describes, so a value can occasionally be off by several times what they show, above all where many bands cross near an edge, as in a supercell."}, "notes": ["Each mass is that of one parabolic band with as many electrons and the same conductivity or Seebeck coefficient.", "The values without an axis are for grains of all orientations side by side. In so low a symmetry the axes are the conductivity's principal ones, which are found anew at each doping and temperature.", "While one sign of carrier conducts, the coefficient depends on how the relaxation time changes with energy, and not on its length. The second set of values has scattering in proportion to the density of states, which in doped crystals missed measurements by more, nearly always falling short, and sometimes had the wrong sign.", "The highest power factor is sought among the dopings of 10¹⁷ to 10²¹ per cm³ that give the coefficient the carriers' own sign, and leave the Fermi level within 0.5 eV of the gap.", "Doping only moves the Fermi level in the static crystal's bands, which is crude at 10²¹ per cm³. Phonon drag and polarons are left out, and whether the crystal can be so doped or so heated isn't calculated.", "The remaining notes are on the crystal's structure and ground state.", "r²SCAN puts Cu's and Ag's filled d levels too high, so such a compound's gap is typically 0.8 to 1.5 eV too narrow, and can close."], "values": {"net_doping_per_cm3": [1e+18, 1e+19, 1e+20, 1e+21], "seebeck_coefficient_microvolt_per_K": {"300 K": [-400, -209, -66, null], "600 K": [-490, -295, -122, null], "900 K": [-544, -347, -164, null]}, "seebeck_coefficient_with_scattering_by_density_of_states_microvolt_per_K": {"300 K": [-354, -168, -42, null], "600 K": [-442, -248, -84, null], "900 K": [-493, -297, -119, null]}, "seebeck_coefficient_by_axis_microvolt_per_K": {"best conducting": {"300 K": [-399, -209, -66, null], "600 K": [-490, -294, -121, null], "900 K": [-543, -347, -163, null]}, "second": {"300 K": [-400, -209, -67, null], "600 K": [-490, -295, -122, null], "900 K": [-544, -348, -165, null]}, "third": {"300 K": [null, null, -66, null], "600 K": [-490, -295, -122, null], "900 K": [-544, -347, -164, null]}}, "conductivity_over_relaxation_time_1e18_per_ohm_m_s": {"300 K": [0.057, 0.57, 5.4, null], "600 K": [0.056, 0.55, 5.3, null], "900 K": [0.054, 0.54, 5.2, null]}, "conductivity_over_relaxation_time_by_axis_1e18_per_ohm_m_s": {"best conducting": {"300 K": [0.063, 0.63, 6.0, null], "600 K": [0.061, 0.61, 5.8, null], "900 K": [0.059, 0.59, 5.7, null]}, "second": {"300 K": [0.058, 0.57, 5.5, null], "600 K": [0.056, 0.56, 5.4, null], "900 K": [0.054, 0.54, 5.2, null]}, "third": {"300 K": [null, null, 4.9, null], "600 K": [0.05, 0.5, 4.8, null], "900 K": [0.048, 0.48, 4.7, null]}}, "fermi_level_above_the_conduction_band_bottom_eV": {"300 K": [-0.05, 0.02, 0.15, null], "600 K": [-0.17, -0.04, 0.14, null], "900 K": [-0.3, -0.11, 0.11, null]}, "conductivity_mass_in_electron_masses": {"300 K": [0.49, 0.49, 0.52, null], "600 K": [0.51, 0.51, 0.53, null], "900 K": [0.52, 0.53, 0.54, null]}, "seebeck_mass_in_electron_masses": {"300 K": [0.48, 0.48, 0.49, null], "600 K": [0.49, 0.49, 0.5, null], "900 K": [0.49, 0.49, 0.5, null]}, "highest_power_factor_over_relaxation_time_1e10_W_per_m_K2_s": {"300 K": 2.9, "600 K": 7.9, "900 K": 14}, "doping_at_that_power_factor_per_cm3": {"300 K": 3e+19, "600 K": 8e+19, "900 K": 2e+20}, "seebeck_coefficient_at_that_power_factor_microvolt_per_K": {"300 K": -132, "600 K": -134, "900 K": -136}, "gap_of_these_bands_eV": 2.23}, "structure": {"cell": {"a": 5.119, "b": 10.447, "c": 8.871, "beta": 124.08}, "sites": [["Ag", "4e", 0.1705, 0.1058, 0.4843], ["Zn", "4e", 0.3429, 0.6579, 0.5262], ["P", "4e", 0.3853, 0.1059, 0.2066], ["O", "4e", 0.0709, 0.1221, 0.1905], ["O", "4e", 0.3509, 0.671, 0.1155], ["O", "4e", 0.351, 0.1645, 0.0377], ["O", "4e", 0.4771, 0.5371, 0.7237]], "relaxed_in": "r²SCAN", "starting_structure": "a measured one from the Crystallography Open Database"}, "ground_state": {"method": "r²SCAN", "program": "dft", "energy_above_hull_meV_per_atom": 0, "magnetic_order": "none"}, "notes_on_the_results": {"notes": ["The bands have a gap of 2.23 eV, against a gap of 2.26 eV without spin–orbit coupling.", "Within 0.3 eV of their bottom, the conduction bands have minima at Γ (one valley).", "The sums count the calculated bands' states within 1.2 eV of the band edges, with BoltzTraP2's limit on the Fermi function's argument (fd._FD_XMAX) set to 60. For the second set, our script finds the mean squared velocity at each energy in bins of 0.005 meV, on up to eight randomly shifted k-meshes.", "BoltzTraP2 interpolated the bands from 571 k-points that symmetry leaves distinct, and misses further points near the edges by about 1 meV. The crystal's lattice planes lie up to 10.4 Å apart, so each k-point near a band edge was put on a line of 12 across the zone, at right angles to those planes. As a check, the sums were repeated with lines of half as many, and with a Fourier series that is smoother from one line to the next, each time with other random shifts. That changes the given tables of Seebeck coefficients and conductivities by 5% or less, with a coefficient's size taken as at least 86 μV/K and at most 500. Any that it changes by over 5%, or doesn't give, is null, as is an axis's coefficient wherever its conductivity is. So is any mass or power factor that rests on one, or itself changes by over 10%, or whose best doping isn't settled.", "A Seebeck coefficient is also null where the Fermi level would lie over 0.5 eV beyond the gap, which wasn't calculated.", "The remaining notes are on the crystal's structure and ground state.", "An estimate puts this formula's other structure higher. It rests on a stored DFT result in the DFT code's r²SCAN+rVV10, shifted by a fit to the scale of the DFT code's r²SCAN. Only the shift depends on a structure that a learned potential relaxed."]}, "run_times": {"this_property": ["r²SCAN+SOC single point with band energies, 3 runs (28 atoms, 36 k-points): from 41 s (bands at 38 k-points) to 2.0 min (bands at 143 k-points) on 16 vCPUs (AMD EPYC), summing to 3.4 min.", "r²SCAN+SOC single point with band energies, 3 runs (28 atoms, 36 k-points, bands at 132 k-points): 98 s to 4.6 min each on 16 vCPUs (Intel Xeon), summing to 10 min.", "BoltzTraP2, band interpolation and Boltzmann transport, 3 runs (28 atoms, 15 bands): from 11 s (347 irreducible k-points) to 25 s (571 irreducible k-points) on 4 vCPUs, summing to 48 s.", "BoltzTraP2, band interpolation and search for valleys (28 atoms, 15 bands, 181 irreducible k-points): 3 s on 4 vCPUs (AMD EPYC).", "Together these used 3.7 vCPU-hours."]}}